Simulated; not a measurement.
{"formula": "In2SnSe3", "space_group": "P2_1/m", "property": "one free layer's structure and bands, and the energy to peel it off the crystal", "method": {"name": "r²SCAN+rVV10, with HSE06 for the gap that is marked so", "program": "dft", "known_error": "In our tests its exfoliation energies lay within the wide scatter of measurements for three crystals and 35% under the one measurement for a fourth, the gaps of 11 monolayers were on average a fifth narrower than tunnelling spectra give on a substrate (which itself narrows them), and the ionisation energies of three dichalcogenides were within 0.15 eV of the usual values on a substrate, so that with the narrow gaps their affinities came out 0.4 to 0.6 eV too large, while wide-gap BN's ionisation energy was 1.5 eV too small. Those tests were all without HSE06."}, "notes": ["Energies are for each Å² that the layer has in the crystal.", "X lies along the layer's a, and Y along its b.", "The layer's other figures leave out spin–orbit coupling.", "The layer was relaxed with about 14 Å of vacuum between its images, keeping its symmetry, and wasn't tested for distortions or unstable vibrations.", "The space group and the ground state are the bulk crystal's, as are the sizes of the errors in the later notes, though their warnings about the method hold for the layer too."], "caution": "Some of these results are doubtful; see the notes after them.", "values": {"exfoliation_energy_meV_per_Å2": null, "exfoliation_energy_without_relaxing_the_layer_meV_per_Å2": 33.5, "layer_band_gap_eV": null, "layer_spacing_in_the_crystal_Å": 6.51, "shortest_contact_between_layers_Å": 3.43}, "structure": {"free_layer": {"layer_group_in_its_standard_setting": "p2_1/m11", "cell": {"a": 3.896, "b": 10.803, "gamma": 90.0}, "columns": ["element", "x", "y", "height_Å"], "atoms": [["In", 0.75, 0.3584, -1.589], ["In", 0.75, 0.1382, -0.137], ["In", 0.25, 0.8618, 0.137], ["In", 0.25, 0.6416, 1.589], ["Sn", 0.25, 0.5007, -4.407], ["Sn", 0.75, 0.4993, 4.407], ["Se", 0.75, 0.3267, -4.281], ["Se", 0.25, 0.5236, -1.634], ["Se", 0.75, 0.9207, -1.515], ["Se", 0.25, 0.0793, 1.515], ["Se", 0.75, 0.4764, 1.634], ["Se", 0.25, 0.6733, 4.281]], "relaxed_in": "r²SCAN+rVV10"}, "bulk_crystal": {"cell": {"a": 6.539, "b": 4.17, "c": 12.653, "beta": 95.7}, "sites": [["In", "2e", 0.0118, 0.25, 0.3613], ["In", "2e", 0.0562, 0.25, 0.1235], ["Sn", "2e", 0.4267, 0.25, 0.6635], ["Se", "2e", 0.1787, 0.25, 0.917], ["Se", "2e", 0.4381, 0.25, 0.2037], ["Se", "2e", 0.755, 0.25, 0.5395]], "relaxed_in": "r²SCAN+rVV10", "starting_structure": "a calculated one from the Alexandria database"}}, "ground_state": {"method": "r²SCAN+rVV10", "program": "dft", "energy_above_hull_meV_per_atom": 121, "magnetic_order": "none"}, "notes_on_the_results": {"notes": ["As the free layer relaxes it breaks or forms bonds (In–Se goes from 2.60 to 4.62 Å), so it's no longer the crystal's layer. The state of the free layer is in doubt, since its cell was still changing at our limit on its steps. So the relaxed layer's figures are unreliable, and none is given as a value. Its structure is given as its runs left it.", "The layer changes its shape when it's freed, with atoms moving by up to 2.2 Å.", "The layer's gap comes out indirect, with its valence top at a point 0.3 of the way from Γ to X and its conduction bottom at Y, but by under 0.1 eV, too little for the method to settle.", "In HSE06, by the DFT code, at the same positions and without spin–orbit coupling, the layer's gap is 2.38 eV, indirect by 0.11 eV. The crystal's gap in HSE06 is 0.81 eV.", "In the DFT code's r²SCAN+rVV10, the layer's gap is 1.98 eV with spin–orbit coupling and 2.01 eV without.", "The shortest contact between the crystal's layers is Sn–Se, which may be partly a chemical bond, unlike those in the van der Waals crystals of our tests.", "The remaining notes are on the crystal's structure and ground state.", "At its size, the gap in r²SCAN+rVV10 is typically 20 to 40% too narrow, by our tests, and can be under half the real one."]}, "run_times": {"this_property": ["r²SCAN+rVV10 single point, 10 runs (12 atoms, 144 k-points): 7 to 22 s each on 16 vCPUs, summing to 1.9 min.", "r²SCAN+rVV10 single point, 3 runs (12 atoms, cell with vacuum): from 24 s (10 k-points) to 38 s (24 k-points) on 4 vCPUs (AMD EPYC), summing to 88 s.", "r²SCAN+rVV10 relaxation in a fixed cell, 11 runs (12 atoms, 24 k-points, cell with vacuum): from 14 s (7 steps) to 39 s (15 steps) on 16 vCPUs, summing to 4.1 min.", "r²SCAN+rVV10 single point with band energies, 4 runs (12 atoms, cell with vacuum): from 12 s (18 k-points, bands at 19 k-points) to 24 s (18 k-points, bands at 42 k-points) on 16 vCPUs, summing to 64 s.", "HSE06 single point with band energies, 2 runs (12 atoms): 27 s (48 k-points, bands at 6 k-points) and 28 s (10 k-points, bands at 4 k-points, cell with vacuum) on 32 vCPUs.", "r²SCAN+rVV10+SOC single point with band energies (12 atoms, 10 k-points, bands at 13 k-points, cell with vacuum): 26 s on 16 vCPUs (AMD EPYC).", "Together these used 2.6 vCPU-hours."]}}